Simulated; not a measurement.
{"molecule": "Cr(C2Me2)(CO)4", "what": "The cross section and rate for the ionisation of (2-butyne)tetracarbonylchromium by electrons, with its polarisability, in the gas", "formula": "C8H6CrO4", "ligands": {"C2Me2": "2-butyne", "CO": "carbonyl"}, "about": "Each species is calculated as one molecule in vacuum, in its lowest form found. Molecules are chosen to fill series, and some have never been made.", "series": ["The ions of M(C2Me2)(CO)4, in the gas", "The ions of Cr(CO)4L (L neutral), in the gas"], "method": {"structure": "The lowest form found of the neutral, a singlet, from starts that the learned potential OrbMol-v2 proposed. It was relaxed in ωB97X-D3(BJ), in PySCF.", "cross_section": "The binary-encounter-Bethe (BEB) model of Kim and Rudd (Phys. Rev. A 50, 3954), a formula with no fitted constant, on the binding and kinetic energies of Hartree–Fock orbitals from PySCF 2.15.1. Those are in def2-TZVP. The level with the largest share (92%) of the orbital that ωB97X-D3(BJ)'s ion lacks is moved to ωB97M-V's vertical ionisation energy, as is any that lies above that, and the others keep Hartree–Fock's energies, which are often too deep. The rates depend strongly on those levels, so they're rougher than the peak. It's the total over all the ions that a collision gives, but leaves out excitation followed by autoionisation. Orbitals of like energies are listed together. Atoms beyond Ne have that basis uncontracted, and SBKJC core potentials, after Huo and Kim (Chem. Phys. Lett. 319, 576). Ionisation from those cores is left out.", "on_G₀W₀'s_levels": "The same sum, on ωB97X-D3(BJ)'s orbitals in that basis, with their binding energies from PySCF's G₀W₀ (density-fitted, by analytic continuation), and with no level moved. Each estimates a band of the photoelectron spectrum, without spin–orbit coupling, though beyond about 20 eV a real band often breaks up into satellites. Levels that DFT puts deeper than 40 eV only keep DFT's energies, and are marked so. A level's make-up is Löwdin's, in the free atoms' orbitals.", "dipole_and_polarisability": "ωB97M-V without its VV10 term, in PySCF, with all electrons in x2c-TZVPPall and diffuse functions. The polarisability is the electronic part alone, from the dipole in small static fields."}, "checks_against_measurements": ["On 1 measured peak cross section of a transition metal's compound, BEB on Hartree–Fock's levels is off by 0.30 Å² (2.0%), but that is too few to judge. BEB on G₀W₀'s levels is off by 9.7%.", "The rates, and the cross sections away from the peak, aren't checked.", "On 23 measured first photoelectron bands of transition metals' compounds (mostly closed shells), G₀W₀ is off by a mean of 0.25 eV (2.6%) and at most 0.7 eV, which passes the limit of 5% that was set beforehand. Their deeper levels aren't checked.", "On 16 measured polarisabilities (of hydrides, halides, three metallocenes and OsO4), ωB97M-V is off by a mean of 0.31 Å³ (3.6%), which passes the limit of 6% that was set beforehand, as do its trends. It had no case like this one, so this counts as unchecked."], "vertical_ionisation_energy_eV": {"ωB97M-V": 7.48, "PBE0-D3(BJ)": 7.62, "r²SCAN-D4": 7.72, "B2GP-PLYP-D3(BJ)": 8.2}, "Hartree–Fock_orbitals_[binding_eV,kinetic_eV,electrons]": [[8.9, 78.5, 2, "moved to the ionisation energy"], [9.7, 67.8, 2], [10.2, 104.7, 2], [10.6, 30.0, 2], [11.4, 57.7, 2], [15.4, 33.6, 2], [15.6, 26.4, 2], [15.8, 42.8, 2], [16.0, 50.1, 2], [16.1, 30.9, 2], [16.3, 43.7, 4], [16.4, 50.3, 2], [17.1, 53.2, 6], [17.6, 50.9, 6], [17.9, 47.1, 4], [18.7, 39.6, 2], [19.2, 53.4, 2], [21.7, 69.9, 6], [22.7, 56.8, 2], [25.2, 39.9, 2], [27.2, 36.1, 2], [29.6, 41.5, 2], [40.9, 77.3, 8], [61.7, 83.4, 6], [96.8, 45.9, 2], [307.8, 436.0, 16], [561.9, 794.4, 8]], "BEB_cross_section_Å²": {"8 eV": 0.0688, "10 eV": 0.371, "12 eV": 1.1, "15 eV": 2.38, "20 eV": 5.85, "30 eV": 12.9, "50 eV": 19.8, "70 eV": 22.0, "100 eV": 22.4, "200 eV": 19.0, "500 eV": 11.8, "1000 eV": 7.3}, "its_peak": {"eV": 90, "Å²": 22.5}, "BEB_rate_coefficient_for_Maxwellian_electrons_m³_per_s": {"kT = 2 eV": {"value": 6e-16, "with_the_methods'_highest_and_lowest_ionisation_energies": [4.7e-16, 6e-16]}, "kT = 3 eV": {"value": 3.9e-15, "with_the_methods'_highest_and_lowest_ionisation_energies": [3.4e-15, 3.9e-15]}, "kT = 5 eV": {"value": 2.4e-14, "with_the_methods'_highest_and_lowest_ionisation_energies": [2.2e-14, 2.4e-14]}, "kT = 10 eV": {"value": 1.3e-13, "with_the_methods'_highest_and_lowest_ionisation_energies": [1.3e-13, 1.3e-13]}}, "on_G₀W₀'s_levels": {"G₀W₀_levels_[binding_eV,kinetic_eV,electrons,make-up]": [[7.5, 85.3, 2, "53% Cr 3d, 21% C 2p"], [8.0, 97.1, 2, "67% Cr 3d, 22% O 2p"], [9.1, 79.3, 2, "52% Cr 3d, 30% C 2p"], [10.3, 52.3, 2, "66% C 2p"], [10.4, 33.5, 2, "78% C 2p"], [13.7, 50.3, 2, "31% C 2p, 27% C 2s"], [13.8, 60.0, 2, "28% C 2p, 25% C 2s"], [14.2, 57.7, 2, "33% O 2p, 24% C 2s"], [14.7, 39.6, 4, "48% C 2p, 24% O 2p"], [14.8, 27.6, 2, "60% C 2p, 34% H 1s"], [15.0, 40.1, 2, "73% C 2p"], [15.1, 29.8, 2, "63% C 2p, 23% H 1s"], [15.3, 54.4, 6, "67% O 2p, 29% C 2p"], [15.4, 50.1, 2, "51% O 2p, 38% C 2p"], [15.9, 49.6, 8, "52% O 2p, 37% C 2p"], [16.4, 53.7, 2, "44% O 2p, 30% C 2p"], [16.7, 41.2, 2, "50% C 2p"], [18.5, 69.6, 6, "52% O 2p, 20% O 2s"], [19.2, 54.7, 2, "31% C 2s, 24% O 2p"], [22.0, 41.3, 2, "38% C 2s, 36% C 2p"], [23.9, 37.1, 2, "53% C 2s, 26% H 1s"], [25.3, 42.3, 2, "72% C 2s"], [34.3, 78.4, 8, "57% O 2s"], [53.2, 82.9, 6, "97% Cr 3p", "DFT's"], [83.2, 45.6, 2, "93% Cr 3s", "DFT's"], [281.6, 435.4, 16, "99% C 1s", "DFT's"], [525.0, 793.7, 8, "100% O 1s", "DFT's"]], "BEB_cross_section_Å²": {"8 eV": 0.0571, "10 eV": 0.592, "12 eV": 1.55, "15 eV": 3.12, "20 eV": 8.25, "30 eV": 16.5, "50 eV": 24.0, "70 eV": 26.2, "100 eV": 26.3, "200 eV": 22.0, "500 eV": 13.5, "1000 eV": 8.35}, "its_peak": {"eV": 86, "Å²": 26.5}, "BEB_rate_coefficient_for_Maxwellian_electrons_m³_per_s": {"kT = 2 eV": 8.4e-16, "kT = 3 eV": 5.4e-15, "kT = 5 eV": 3.2e-14, "kT = 10 eV": 1.7e-13}, "agreement": "Its first level, at 7.53 eV, is 1% above ωB97M-V's vertical ionisation energy. Its peak is 18% above that on Hartree–Fock's levels, and its rate at kT = 3 eV is 39% above theirs."}, "in_ωB97M-V": {"dipole_moment_D": 3.47, "mean_polarisability_Å³": 21.0}, "atoms_in_ωB97X-D3(BJ)_Å": "Cr 0.000 0.000 0.000; C -1.442 1.132 -2.741; C -1.230 0.792 -1.308; C -1.769 0.841 -0.132; C -2.979 1.272 0.619; H -1.387 0.228 -3.366; H -2.422 1.610 -2.899; H -0.656 1.816 -3.097; H -2.712 2.001 1.399; H -3.723 1.730 -0.051; H -3.445 0.414 1.127; C 1.557 0.785 0.680; O 2.483 1.328 1.079; C 0.344 -1.825 0.234; O 0.493 -2.954 0.351; C 0.957 -0.168 -1.609; O 1.508 -0.256 -2.609; C -0.594 -0.029 1.783; O -0.988 -0.027 2.858", "run_times": ["ωB97X-D3(BJ) relaxations of a neutral species, with its vibrations, and its single points in four functionals and with spin–orbit coupling, and its ions at that structure, its Hartree–Fock orbitals and its dipole in small fields, in PySCF (19 atoms): 1,427 s on 16 vCPUs (AMD EPYC).", "ωB97X-D3(BJ) single points of a neutral and its cation, with the neutral's Hartree–Fock orbitals and G0W0 levels, in PySCF (19 atoms): 235 s on 16 vCPUs (Intel Xeon)."]}